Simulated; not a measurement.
{"formula": "La3RuIn3Ge2", "space_group": "P-62m", "property": "relaxed structure and formation energy", "method": {"name": "r²SCAN", "program": "dft", "known_error": "On alloys and other crystals with few anions or none in our tests, it missed measured formation enthalpies by 0.05 eV per atom and volumes by 1.5% on average. Its competing phases and elements may have used any of our builds. Put on one zero, their energies agreed within 0.13 meV per atom in nine of ten, but about one magnetic run in fifty ended in another state."}, "notes": ["A learned potential took the relaxation's first steps, and DFT finished it. No distortion of lower symmetry was looked for, except any that an order of spins or orbitals brings, so the crystal may be unstable against one.", "The hull is built from a list of measured and predicted phases of these elements, in the same method. Most of those were relaxed by a learned potential and then loosely by DFT, which in a few left the potential's cell as it was.", "In our tests the cohesive energies of 22 transition metals missed by 0.4 eV per atom on average, and a compound carries its elements' errors in proportion.", "The states at the Fermi level are averaged over about 0.1 eV.", "Our list of phases has no other structure of this formula, so none was compared."], "structure": {"cell": {"a": 7.514, "c": 4.545}, "sites": [["La", "3f", 0.4008, 0, 0], ["Ru", "1a", 0, 0, 0], ["In", "3g", 0.7655, 0, 0.5], ["Ge", "2d", "1/3", "2/3", 0.5]], "relaxed_in": "r²SCAN", "before_relaxation": {"source": "a calculated one from the Alexandria database", "space_group": "P-62m", "cell": {"a": 7.528, "c": 4.554}, "sites": [["La", "3f", 0.4018, 0, 0], ["Ru", "1a", 0, 0, 0], ["In", "3g", 0.7636, 0, 0.5], ["Ge", "2d", "1/3", "2/3", 0.5]]}}, "values": {"formation_energy_eV_per_atom": -0.748, "energy_above_hull_meV_per_atom": 6, "cohesive_energy_eV_per_atom": 4.42, "band_gap_eV": 0.0, "states_at_fermi_level_per_eV_per_atom": 0.44, "unenhanced_sommerfeld_coefficient_mJ_per_K2_per_mol_of_atoms": 1.05, "density_g_per_cm3": 7.53, "volume_Å3_per_atom": 24.69, "magnetic_order": "none", "dimensions_of_bonding": 3, "is_polar": false, "nearest_neighbours_Å": {"Ru–In": 2.88, "In–Ge": 2.95, "La–Ru": 3.01}, "neighbours": {"La": "1 Ru at 3.01 Å, 4 Ge at 3.23 Å, 6 In (4 at 3.47 and 2 at 3.56 Å) and 4 La at 3.97 Å", "Ru": "6 In at 2.88 Å and 3 La at 3.01 Å", "In": "2 Ru at 2.88 Å, 2 Ge at 2.95 Å, 2 In at 3.05 Å and 6 La (4 at 3.47 and 2 at 3.56 Å)", "Ge": "3 In at 2.95 Å and 6 La at 3.23 Å"}, "lowest_mixture_of_other_formulas": [{"formula": "LaIn2", "space_group": "Imma", "share_of_atoms": 0.452, "formation_energy_eV_per_atom": -0.67, "structure_is_from": "the Materials Project"}, {"formula": "LaRu2Ge2", "space_group": "I4/mmm", "share_of_atoms": 0.278, "formation_energy_eV_per_atom": -0.738, "structure_is_from": "the Materials Project"}, {"formula": "La2InGe2", "space_group": "P4/mbm", "share_of_atoms": 0.159, "formation_energy_eV_per_atom": -0.868, "structure_is_from": "the Materials Project"}, {"formula": "La4Ge3", "space_group": "I-43d", "share_of_atoms": 0.111, "formation_energy_eV_per_atom": -0.974, "structure_is_by_analogy": true}], "energy_above_that_mixture_meV_per_atom": 6}, "notes_on_the_results": {"notes": ["The formation energy is relative to double hcp La, hcp Ru, tetragonal In and diamond Ge.", "No lower state came from starting with parallel or opposed spins."]}, "run_times": {"relaxation_and_ground_state": ["The learned potential PET-MAD, first guess at the structure, which DFT may not use (9 atoms): 11 s on 4 vCPUs (AMD EPYC).", "r²SCAN single point, 8 runs: from 13 s (9 atoms, 200 k-points, light settings) to 31 s (18 atoms, 100 k-points, spin-polarised, light settings) on 4 vCPUs (AMD EPYC), summing to 2.9 min.", "r²SCAN single point, 2 runs (18 atoms, 144 k-points, spin-polarised, light settings): 19 to 25 s each on 16 vCPUs (AMD EPYC).", "r²SCAN relaxation (9 atoms, 200 k-points, 5 steps): 24 s on 4 vCPUs (AMD EPYC).", "r²SCAN single point with band energies (9 atoms, 243 k-points, bands at 116 k-points): 15 s on 16 vCPUs (AMD EPYC).", "Together these used 30 vCPU-minutes."]}}